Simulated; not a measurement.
{"formula": "CsHF2", "space_group": "I4/mcm", "property": "surface energy and band edges", "of": {"face": "(1 1 2)", "termination": "F, with Cs2H2F2 at 0.76 Å beneath it as cut"}, "method": {"name": "r²SCAN on a slab, with HSE06 for the band edges that are marked so", "program": "dft", "known_error": "In our tests on ten faces, ionisation energies were on average 0.4 eV off in HSE06 and 0.8 in r²SCAN, and up to 1.1 and 1.7 too low (MgO), and seven faces' affinities 0.3 and 0.4 eV off on average, and up to 0.9 and 1.2; the surface energy is untested."}, "notes": ["The band edges are the crystal's own, and leave out the face's states in the gap.", "The cut breaks 15.9 Cs–F (3.09 Å) bonds per nm², for the two new faces together.", "The slab is bare and stoichiometric. A learned potential (PET-OMat) chose its cut and starting positions, from which r²SCAN relaxed it, with its middle held. A reconstruction may have been missed.", "The remaining notes are on the crystal's structure and ground state.", "The gap of a halide in r²SCAN is typically 25 to 35% too narrow, by our tests."], "caution": "Some of these results are doubtful; see the notes after them.", "structure": {"cell": {"a": 6.116, "c": 7.815}, "sites": [["Cs", "4a", 0, 0, 0.25], ["H", "4d", 0, 0.5, 0], ["F", "8h", 0.1316, 0.6316, 0]], "relaxed_in": "r²SCAN", "starting_structure": "a calculated one from the Materials Project", "slab": {"atoms": 48, "thickness_A": 17.4, "surface_cell": {"a": 5.83, "b": 8.65, "gamma": 90.0}}}, "values": {"surface_energy_J_per_m2": 0.17, "ionisation_energy_eV": 7.41, "electron_affinity_eV": 0.07, "ionisation_energy_hse06_eV": 8.47, "electron_affinity_hse06_eV": -0.15, "filled_surface_states_above_valence_top_eV": 0.15, "tensile_surface_stress_averaged_over_directions_N_per_m": 0.1, "outer_atoms_move_out_from_slab_middle_A": {"F": -0.48}}, "ground_state": {"method": "r²SCAN", "program": "dft", "energy_above_hull_meV_per_atom": 0, "magnetic_order": "none"}, "notes_on_the_results": {"notes": ["The gap is wider than any in our tests, so the band edges may be off by more than in those."]}, "run_times": {"this_property": ["The learned potential PET-OMat, first guess at the structure, which DFT may not use (8 atoms): 10 s on 4 vCPUs (Intel Xeon).", "The learned potential PET-OMat, screening and relaxations of candidate slabs, 3 runs (at most 128 atoms): from 75 s (1 face) to 6.8 min (13 faces) on 16 vCPUs (AMD EPYC), summing to 9.6 min.", "r²SCAN relaxation in a fixed cell, 3 runs (cell with vacuum): from 35 s (32 atoms, 9 k-points, 5 steps) to 2.1 min (48 atoms, 6 k-points, 7 steps) on 4 vCPUs (Intel Xeon 6975P-C), summing to 3.5 min.", "r²SCAN relaxation in a fixed cell, 3 runs (cell with vacuum): from 14 s (48 atoms, 9 k-points, 4 steps) to 42 s (80 atoms, 6 k-points, 5 steps) on 16 vCPUs (AMD EPYC), summing to 74 s.", "r²SCAN single point, 9 runs: from 2 s (8 atoms, 96 k-points) to 90 s (32 atoms, 12 k-points, cell with vacuum) on 4 vCPUs, summing to 4.8 min.", "r²SCAN single point, 3 runs (12 k-points, cell with vacuum): from 12 s (48 atoms) to 34 s (80 atoms) on 16 vCPUs, summing to 67 s.", "r²SCAN single point with band energies, 3 runs (12 k-points, cell with vacuum): from 33 s (48 atoms, bands at 16 k-points) to 69 s (80 atoms, bands at 14 k-points) on 16 vCPUs (AMD EPYC), summing to 2.3 min.", "r²SCAN single point with band energies, 2 runs (8 atoms, bands at 1 k-point): 5 s (45 k-points) and 5 s (75 k-points) on 4 vCPUs (Intel Xeon).", "HSE06 single point with band energies (8 atoms, 45 k-points, bands at 3 k-points): 7 s on 16 vCPUs (Intel Xeon).", "HSE06 single point, 3 runs (cell with vacuum): from 24 s (32 atoms, 4 k-points) to 43 s (48 atoms, 4 k-points) on 16 vCPUs, summing to 99 s.", "Together these used 4.8 vCPU-hours.", "These runs were for 3 cuts of its faces together."]}}